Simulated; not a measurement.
{"formula": "LaTiGe3", "space_group": "P6_3/mmc", "property": "optical response and colour of a metal", "method": {"name": "r²SCAN", "program": "dft", "known_error": "In our tests on 21 metals, its reflectance near 633 nm missed the measured one by 4 percentage points in the median, but by 19 to 28 in copper, TiN and AuAl₂, and in an earlier test by 38 in VN."}, "notes": ["The spectrum is that of independent particles, without local fields or spin–orbit coupling. The free electrons' damping isn't calculated, but taken as 0.1 eV. The transitions between bands are smeared by 0.1 eV, and their lifetimes, which would smooth peaks and dips, are left out.", "A reflectance is a flat surface's at normal incidence, and the colour is that of its mirror reflection in daylight. They and ε are means over polarisations. The film is free-standing and has that mean ε, and the sunlight is AM1.5G. The sphere is far smaller than the wavelength, and a value for a range is a mean over photon energy. The dip is the lowest clear local minimum from 390 to 750 nm, and its place is only rough.", "r²SCAN misplaces the f levels of La, so the transitions from or to them are unreliable.", "The lowest plasmon is taken as the first energy at which ε₁ rises through zero with an ε₂ under 2, or under 5 if that zero is sharp. The strongest peak of energy loss can lie far higher. Over 8 eV ε₁ often grazes zero, so the plasmon can be many eV wide, and another zero could have counted. Its energy hasn't been tested against measurement."], "structure": {"cell": {"a": 6.299, "c": 5.946}, "sites": [["La", "2c", "1/3", "2/3", 0.25], ["Ti", "2a", 0, 0, 0], ["Ge", "6h", 0.8024, 0.6048, 0.25]], "relaxed_in": "r²SCAN", "starting_structure": "a calculated one from the Materials Project"}, "values": {"unscreened_plasma_energy_of_free_electrons_eV": 2.81, "polarisation_of_plasmon_and_onset": "none, as they are those of the mean ε", "lowest_plasmon_eV": 15.57, "interband_onset_eV": null, "reflectance_percent": {"450 nm": 55, "550 nm": 50, "633 nm": 49, "650 nm": 49}, "permittivity_at_633_nm": {"ε1": 12, "ε2": 21}, "dip_in_reflectance": {"wavelength_nm": 660, "reflectance_percent": 48}, "interband_ε2": {"0.5 eV": 42, "0.75 eV": 27, "1 eV": 32, "1.25 eV": 28, "1.5 eV": 22, "2 eV": 22, "3 eV": 19, "5 eV": 11}, "colour_CIELAB": {"L*": 77, "a*": 0, "b*": -4, "C*": 4}, "sunlight_absorbed_by_an_opaque_piece_percent": 47, "daylight_through_a_10_nm_film_percent": 19, "width_of_hyperbolic_range_eV": 0.0, "absorption_of_a_small_sphere_in_water_um2_per_um3": {"400 to 700 nm": 10, "700 to 1350 nm": 4.5}, "mean_interband_ε2_from_800_to_2500_nm": 30}, "ground_state": {"method": "r²SCAN", "program": "dft", "energy_above_hull_meV_per_atom": 0, "magnetic_order": "none"}, "notes_on_the_results": {"notes": ["The mean ε₁ first rises through zero at 0.35 eV, but with an ε₂ of 41 that is too damped to count as a plasmon. The lowest zero that is sharp, or has little loss, is the plasmon at 15.57 eV.", "Up to 8 eV, the mean ε₂ of the transitions between bands has local peaks of 41 at 0.6 eV, 36 at 1.1 eV and 24 at 2.4 eV. It is already over 1 at 0.3 eV, the lowest energy that is looked at, so no onset is given. A clear window, in which it stays under 1 just above the plasmon, is looked for only where the plasmon lies under 5 eV.", "At 633 nm, by axis, ε is 7.9 + 16i across c and 19 + 31i along c. Depending on the polarisation, it reflects 45% across c and 56% along c, a contrast of 11 points.", "The absorption of a small sphere of it in water has no strong, clear peak between 0.5 and 5 eV, but rises to 53 μm² per μm³ by 5 eV. The sphere's plasmon needs ε₁ near −3.5 and a small ε₂.", "From 2.46 eV to 2.93 eV, ε₁ is negative for one polarisation and positive for another, and that is the widest of several such stretches. But to count as hyperbolic it has to be larger in size than ε₂ in both, and no such range is 0.05 eV wide. Within that stretch it comes nearest at 2.78 eV, where ε is 6.6 + 25i across c and −5.0 + 19i along c."]}, "run_times": {"this_property": ["r²SCAN single point with independent-particle optics (10 atoms, 392 k-points, 93 empty bands): 18 min on 4 vCPUs (AMD EPYC)."]}}